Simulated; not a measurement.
{"formula": "Ce2PCl2", "space_group": "P-3m1", "property": "band gap", "method": {"name": "HSE06, without phonons or spin–orbit coupling", "program": "dft", "known_error": "In our tests HSE06 left no gap in two magnets that are measured to have one of about 1 eV or more."}, "notes": ["The calculation keeps the crystal's symmetry, so it could miss a gap that needs orbitals or charges to order, or atoms to pair.", "The remaining notes are on the crystal's structure and ground state.", "r²SCAN leaves the 4f electron of trivalent Ce at the Fermi level, which can make an insulator a metal. A partly filled 4f shell has several states in r²SCAN, and a calculation can end in one that is up to 0.1 eV per atom above the lowest.", "Without a U, r²SCAN+rVV10 can turn an insulating oxide or halide with moments into a metal.", "r²SCAN+rVV10 can give a metal moments that are too large, or that the real one lacks, and can choose the wrong order."], "caution": "Some of these results are doubtful; see the notes after them.", "structure": {"cell": {"a": 4.156, "c": 9.266}, "sites": [["Ce", "2d", "1/3", "2/3", 0.1759], ["P", "1a", 0, 0, 0], ["Cl", "2d", "1/3", "2/3", 0.6471]], "relaxed_in": "r²SCAN+rVV10", "starting_structure": "a calculated one, made by putting other elements into a structure from the Materials Project or the Crystallography Open Database and relaxing it with the learned potential PET-OMat"}, "values": {"band_gap_eV": 0.0}, "ground_state": {"method": "r²SCAN+rVV10", "program": "dft", "energy_above_hull_meV_per_atom": 0, "band_gap_eV": 0.0, "magnetic_order": "ferromagnetic", "kind_of_order_is_decided_in_this_method": false}, "notes_on_the_results": {"notes": ["Neither spin has a gap at the Fermi level in HSE06.", "HSE06's state is the lower of two that were found with the d or f orbitals filled differently, by 381 meV per atom.", "The remaining notes are on the crystal's structure and ground state.", "The magnetic order is undecided, since the lowest states are too close to rank with confidence.", "The magnetic order is in doubt, since the runs that ranked the orders may have filled the orbitals differently.", "An earlier run with moments ended about 58 meV per atom below the ground state that is given, in a state of the electrons that the final runs didn't find again. So the crystal's energy is probably too high by about that, and the differences between its magnetic orders are in doubt."]}, "run_times": {"this_property": ["HSE06 single point with band energies, 2 runs (5 atoms, 144 k-points, bands at 5 k-points, spin-polarised): 75 s to 2.2 min each on 16 vCPUs.", "PBEsol+U single point, 2 runs (5 atoms, 36 k-points, spin-polarised): 10 to 14 s each on 4 vCPUs (Intel Xeon).", "PBEsol+U search for the lowest filling of the orbitals (5 atoms, 36 k-points, spin-polarised, light settings): 21 s on 4 vCPUs (Intel Xeon).", "Together these used 58 vCPU-minutes."]}}